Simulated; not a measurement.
{"series": "The resistance of the Σ3 (55-1)/(117)[1-10] asymmetric tilt boundary in cubic conductors", "what_changes": "the conductor, and with it any crystal structure and the boundary's lowest form, such as which element lies on its plane", "about": "These values are gathered from the members' own records, and the series may have further members that aren't given here. A pair of members is compared in the methods that have both. The methods disagree on it if two put it in opposite orders, each by more than any stated margin, and it's otherwise too close to tell if one is within that margin. Signs are counted likewise. A percentage is null where the mean size is within the margin. Agreement between methods doesn't show that they're right.", "quantities": [{"quantity": "the specific resistance at 300 K, in fΩ m²", "methods_and_checks": [{"for": ["Cu (fcc)", "Ag (fcc)", "Al (fcc)", "Mo (bcc)", "Rh (fcc)"], "about": "Landauer transmission from plane-wave DFT, in r²SCAN, PBEsol and LAK (the meta-GGA of Lebeda, Aschebrock and Kümmel), across one flat, ordered boundary that r²SCAN relaxed from potentials' proposals. The resistance leaves out the perfect crystals' ballistic one. This method missed its lab check. As a share of what measured polycrystals show for each boundary crossed, which is itself uncertain by up to twofold, the median resistance of clean coincidence boundaries was about 90% in Al, 20% in Cu and 20% in Ni. Against less certain measurements it was about 50% in Au and 80% in Mo. Aluminium's coherent twin resisted 9 times as much as in its one measurement, in each of two programs. Earlier studies by this method missed too, as real boundaries in bulk metals resisted more than the calculated ones."}, {"for": ["Au (fcc)", "Ir (fcc)", "W (bcc)"], "about": "Landauer transmission from plane-wave DFT, in r²SCAN, PBEsol, LAK (the meta-GGA of Lebeda, Aschebrock and Kümmel) and PBEsol+SOC (with spin–orbit coupling), across one flat, ordered boundary that r²SCAN relaxed from potentials' proposals. The resistance leaves out the perfect crystals' ballistic one. This method missed its lab check. As a share of what measured polycrystals show for each boundary crossed, which is itself uncertain by up to twofold, the median resistance of clean coincidence boundaries was about 90% in Al, 20% in Cu and 20% in Ni. Against less certain measurements it was about 50% in Au and 80% in Mo. Aluminium's coherent twin resisted 9 times as much as in its one measurement, in each of two programs. Earlier studies by this method missed too, as real boundaries in bulk metals resisted more than the calculated ones."}, {"for": ["Co (fcc)", "Ni (fcc)"], "about": "The resistance leaves out the perfect crystals' ballistic one. In a magnet each spin's resistance is found alone, and the two are combined in parallel. This method missed its lab check. As a share of what measured polycrystals show for each boundary crossed, which is itself uncertain by up to twofold, the median resistance of clean coincidence boundaries was about 90% in Al, 20% in Cu and 20% in Ni. Against less certain measurements it was about 50% in Au and 80% in Mo. Aluminium's coherent twin resisted 9 times as much as in its one measurement, in each of two programs. Earlier studies by this method missed too, as real boundaries in bulk metals resisted more than the calculated ones."}, {"for": ["CoAl (CsCl type)"], "about": "The resistance leaves out the perfect crystals' ballistic one. We found no usable measurement of the resistance of a boundary or fault in such a compound. On elemental metals' clean boundaries this method missed its lab check, as in earlier studies, since real polycrystals resisted up to several times as much."}, {"for": ["CoSi2 (fluorite)", "NiAl (CsCl type)", "NiSi2 (fluorite)", "RhAl (CsCl type)", "RuAl (CsCl type)", "TiC (rock salt)", "TiN (rock salt)", "ZrN (rock salt)"], "about": "Landauer transmission from plane-wave DFT, in r²SCAN, PBEsol and LAK (the meta-GGA of Lebeda, Aschebrock and Kümmel), across one flat, ordered boundary that r²SCAN relaxed from potentials' proposals. The resistance leaves out the perfect crystals' ballistic one. We found no usable measurement of the resistance of a boundary or fault in such a compound. On elemental metals' clean boundaries this method missed its lab check, as in earlier studies, since real polycrystals resisted up to several times as much."}, {"for": ["HfN (rock salt)", "IrAl (CsCl type)", "TaC (rock salt)"], "about": "Landauer transmission from plane-wave DFT, in r²SCAN, PBEsol, LAK (the meta-GGA of Lebeda, Aschebrock and Kümmel) and PBEsol+SOC (with spin–orbit coupling), across one flat, ordered boundary that r²SCAN relaxed from potentials' proposals. The resistance leaves out the perfect crystals' ballistic one. We found no usable measurement of the resistance of a boundary or fault in such a compound. On elemental metals' clean boundaries this method missed its lab check, as in earlier studies, since real polycrystals resisted up to several times as much."}, {"for": ["Pd (fcc)"], "about": "The resistance leaves out the perfect crystals' ballistic one. This method missed its lab check. As a share of what measured polycrystals show for each boundary crossed, which is itself uncertain by up to twofold, the median resistance of clean coincidence boundaries was about 90% in Al, 20% in Cu and 20% in Ni. Against less certain measurements it was about 50% in Au and 80% in Mo. Aluminium's coherent twin resisted 9 times as much as in its one measurement, in each of two programs. Earlier studies by this method missed too, as real boundaries in bulk metals resisted more than the calculated ones."}, {"for": ["Pt (fcc)"], "about": "The resistance leaves out the perfect crystals' ballistic one. This method missed its lab check. As a share of what measured polycrystals show for each boundary crossed, which is itself uncertain by up to twofold, the median resistance of clean coincidence boundaries was about 90% in Al, 20% in Cu and 20% in Ni. Against less certain measurements it was about 50% in Au and 80% in Mo. Aluminium's coherent twin resisted 9 times as much as in its one measurement, in each of two programs. Earlier studies by this method missed too, as real boundaries in bulk metals resisted more than the calculated ones."}], "members": [{"member": "Cu (fcc)", "r²SCAN": 0.105, "PBEsol": 0.105, "LAK": 0.108}, {"member": "Ag (fcc)", "note": "Few or none of the search's random starts led straight to this form, so a lower one may well exist.", "r²SCAN": 0.105, "PBEsol": 0.113, "LAK": 0.0998}, {"member": "Al (fcc)", "r²SCAN": 0.243, "PBEsol": 0.222, "LAK": 0.247}, {"member": "Au (fcc)", "r²SCAN": 0.17, "PBEsol": 0.177, "LAK": 0.162, "PBEsol+SOC": 0.191}, {"member": "Co (fcc)"}, {"member": "CoAl (CsCl type)"}, {"member": "CoSi2 (fluorite)", "note": "The bicrystal in which it was searched was distorted even in its grains' middles, so thicker grains may have another form. In the transmission's longer slab r²SCAN leaves a force of 0.11 eV/Å on a relaxed atom.", "r²SCAN": 1.71, "PBEsol": 1.64, "LAK": 1.8}, {"member": "HfN (rock salt)", "note": "In the transmission's longer slab r²SCAN leaves a force of 0.29 eV/Å on a relaxed atom.", "r²SCAN": 1.87, "PBEsol": 1.72, "LAK": 1.96, "PBEsol+SOC": 1.79}, {"member": "Ir (fcc)", "note": "In PBEsol+SOC: the program didn't reach its target for the k-points.", "r²SCAN": 0.438, "PBEsol": 0.43, "LAK": 0.457, "PBEsol+SOC": 0.465}, {"member": "IrAl (CsCl type)", "note": "Few or none of the search's random starts led straight to this form, so a lower one may well exist. In r²SCAN, PBEsol, LAK and PBEsol+SOC: a crystal's potential in the slab strays from its bulk's by over 0.15 eV somewhere, so the slab may be too short. In the transmission's longer slab r²SCAN leaves a force of 0.25 eV/Å on a relaxed atom.", "r²SCAN": 9.31, "PBEsol": 8.54, "LAK": 10.9, "PBEsol+SOC": 9.27}, {"member": "Mo (bcc)", "note": "In the transmission's longer slab r²SCAN leaves a force of 0.10 eV/Å on a relaxed atom.", "r²SCAN": 0.909, "PBEsol": 0.884, "LAK": 0.943}, {"member": "Ni (fcc)"}, {"member": "NiAl (CsCl type)", "note": "Few or none of the search's random starts led straight to this form, so a lower one may well exist.", "r²SCAN": 0.708, "PBEsol": 0.68, "LAK": 0.744}, {"member": "NiSi2 (fluorite)", "note": "In the transmission's longer slab r²SCAN leaves a force of 0.12 eV/Å on a relaxed atom.", "r²SCAN": 3.79, "PBEsol": 3.07, "LAK": 4.19}, {"member": "Pd (fcc)"}, {"member": "Pt (fcc)"}, {"member": "Rh (fcc)", "r²SCAN": 0.305, "PBEsol": 0.313, "LAK": 0.293}, {"member": "RhAl (CsCl type)", "r²SCAN": 4.07, "PBEsol": 3.94, "LAK": 4.26}, {"member": "RuAl (CsCl type)", "r²SCAN": 1.53, "PBEsol": 1.45, "LAK": 1.61}, {"member": "TaC (rock salt)", "note": "Few or none of the search's random starts led straight to this form, so a lower one may well exist. In the transmission's longer slab r²SCAN leaves a force of 0.37 eV/Å on a relaxed atom.", "r²SCAN": 1.74, "PBEsol": 1.7, "LAK": 1.73, "PBEsol+SOC": 1.71}, {"member": "TiC (rock salt)", "r²SCAN": 19.8, "PBEsol": 19.0, "LAK": 19.4}, {"member": "TiN (rock salt)", "note": "Few or none of the search's random starts led straight to this form, so a lower one may well exist. In the transmission's longer slab r²SCAN leaves a force of 0.21 eV/Å on a relaxed atom.", "r²SCAN": 1.61, "PBEsol": 1.58, "LAK": 1.63}, {"member": "W (bcc)", "note": "In the transmission's longer slab r²SCAN leaves a force of 0.11 eV/Å on a relaxed atom.", "r²SCAN": 1.57, "PBEsol": 1.44, "LAK": 1.88, "PBEsol+SOC": 1.74}, {"member": "ZrN (rock salt)", "note": "Its disturbed atoms lie in separate layers, or spread over more than 9 Å, so it may include a fault beside the named boundary, and its values are those of the whole. Few or none of the search's random starts led straight to this form, so a lower one may well exist. In the transmission's longer slab r²SCAN leaves a force of 0.29 eV/Å on a relaxed atom.", "r²SCAN": 2.02, "PBEsol": 1.88, "LAK": 2.09}]}]}